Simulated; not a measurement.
{"formula": "V4AuGeN2", "space_group": "P-6m2", "property": "relaxed structure and formation energy", "method": {"name": "r²SCAN", "program": "dft", "known_error": "On magnetic metals in our tests, it missed measured formation enthalpies by 0.08 eV per atom and volumes by 2% on average. Its competing phases and elements may have used any of our builds. Put on one zero, their energies agreed within 0.13 meV per atom in nine of ten, but about one magnetic run in fifty ended in another state."}, "notes": ["A learned potential took the relaxation's first steps, and DFT finished it. No distortion of lower symmetry was looked for, except any that an order of spins or orbitals brings, so the crystal may be unstable against one.", "The values with spin–orbit coupling rest on a further run, with no atom moved and the spins started along c. All the others leave it out.", "The hull is built from a list of measured and predicted phases of these elements, in the same method. Most of those were relaxed by a learned potential and then loosely by DFT, which in a few left the potential's cell as it was.", "In our tests the cohesive energies of 22 transition metals missed by 0.4 eV per atom on average, and a compound carries its elements' errors in proportion.", "The states at the Fermi level are averaged over about 0.1 eV.", "A label such as V1 counts that element's sites, in the structure's order.", "The formation energy is relative to bcc V, fcc Au, diamond Ge and N₂ molecules.", "Our list of phases has no other structure of this formula, so none was compared.", "r²SCAN can give a metal moments that are too large, or that the real one lacks, and can choose the wrong order."], "structure": {"cell": {"a": 2.981, "c": 12.611}, "sites": [["V", "2g", 0, 0, 0.3399], ["V", "2h", "1/3", "2/3", 0.1761], ["Au", "1a", 0, 0, 0], ["Ge", "1d", "1/3", "2/3", 0.5], ["N", "2i", "2/3", "1/3", 0.2567]], "relaxed_in": "r²SCAN", "before_relaxation": {"source": "a calculated one from the Open Quantum Materials Database", "space_group": "P-6m2", "cell": {"a": 2.977, "c": 12.586}, "sites": [["V", "2g", 0, 0, 0.3409], ["V", "2h", "1/3", "2/3", 0.178], ["Au", "1a", 0, 0, 0], ["Ge", "1d", "1/3", "2/3", 0.5], ["N", "2i", "2/3", "1/3", 0.2569]]}}, "values": {"formation_energy_eV_per_atom": -0.772, "energy_above_hull_meV_per_atom": 77, "cohesive_energy_eV_per_atom": 5.22, "band_gap_eV": 0.0, "states_at_fermi_level_per_eV_per_atom": 0.46, "unenhanced_sommerfeld_coefficient_mJ_per_K2_per_mol_of_atoms": 1.08, "density_g_per_cm3": 8.58, "volume_Å3_per_atom": 12.13, "magnetic_order": "ferrimagnetic", "kind_of_order_is_decided_in_this_method": true, "net_moment_μB_per_formula_unit": 0.09, "formation_energy_with_spin_orbit_eV_per_atom": -0.779, "band_gap_with_spin_orbit_eV": 0.0, "states_at_fermi_level_with_spin_orbit_per_eV_per_atom": 0.47, "dimensions_of_bonding": 3, "is_polar": false, "nearest_neighbours_Å": {"V–N": 2.0, "V–Ge": 2.65, "V–Au": 2.81}, "neighbours": {"V1": "3 N at 2.02 Å, 3 Ge at 2.65 Å and 9 V (3 at 2.69 and 6 at 2.98 Å)", "V2": "3 N at 2.00 Å, 9 V (3 at 2.69 and 6 at 2.98 Å) and 3 Au at 2.81 Å", "Au": "6 V at 2.81 Å and 6 Au at 2.98 Å [anticuboctahedron]", "Ge": "6 V at 2.65 Å and 6 Ge at 2.98 Å [anticuboctahedron]", "N": "6 V (3 at 2.00 and 3 at 2.02 Å) [NV₆ octahedron, angles 84 to 96°]"}, "lowest_mixture_of_other_formulas": [{"formula": "V10Ge6N", "space_group": "P-31m", "share_of_atoms": 0.354, "formation_energy_eV_per_atom": -0.543, "structure_is_by_analogy": true}, {"formula": "VN", "space_group": "P-6m2", "share_of_atoms": 0.333, "formation_energy_eV_per_atom": -1.355, "structure_is_from": "the Materials Project"}, {"formula": "V2N", "space_group": "P-31m", "share_of_atoms": 0.188, "formation_energy_eV_per_atom": -1.094, "structure_is_from": "the Materials Project"}, {"formula": "Au", "share_of_atoms": 0.125}], "energy_above_that_mixture_meV_per_atom": 77}, "notes_on_the_results": {"notes": ["Through its 3 N, each V shares edges with 3 V, and corners with 9 V (V–N–V 95 to 179°). That count leaves out Au and Ge."]}, "run_times": {"relaxation_and_ground_state": ["The learned potential PET-OMat, first guess at the structure, which DFT may not use (8 atoms): 9 s on 4 vCPUs (AMD EPYC).", "r²SCAN single point, 2 runs (8 atoms, spin-polarised): 1.7 min (128 k-points) and 3.0 min (432 k-points, light settings) on 4 vCPUs (AMD EPYC).", "r²SCAN relaxation, 2 runs (spin-polarised): 16 s (8 atoms, 507 k-points, 6 steps) and 61 s (16 atoms, 578 k-points, 5 steps) on 16 vCPUs (AMD EPYC).", "r²SCAN single point, 11 runs: from 10 s (8 atoms, 432 k-points, light settings) to 53 s (16 atoms, 288 k-points, spin-polarised, light settings) on 4 vCPUs (AMD EPYC), summing to 4.4 min.", "r²SCAN single point, 9 runs (16 atoms, spin-polarised): from 15 s to 63 s (both of those: 216 k-points, light settings) on 16 vCPUs (AMD EPYC), summing to 4.8 min.", "r²SCAN single point with band energies (8 atoms, 1,156 k-points, bands at 216 k-points, spin-polarised): 20 s on 16 vCPUs (AMD EPYC).", "r²SCAN single point with density of states (8 atoms, 300 k-points, 2,400-point k-mesh for the density of states, spin-polarised): 12 s on 16 vCPUs (AMD EPYC).", "r²SCAN+SOC single point with density of states (8 atoms, 300 k-points, 2,400-point k-mesh for the density of states): 23 s on 16 vCPUs (AMD EPYC).", "Together these used 2.5 vCPU-hours."]}}